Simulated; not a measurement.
{"material": "LiMo6S8", "space_group": "R-3 (148)", "method": "Plane-wave PAW DFT in our DFT code, on a perfect, fully ordered crystal, which may really be disordered, or stable only at another pressure or temperature. The main method, r²SCAN, relaxed it at 0 K within its space group, and searched its primitive cell for a lower electronic or magnetic state. Its Fermi surface is in r²SCAN, PBEsol, LAK (the meta-GGA of Lebeda, Aschebrock and Kümmel), HSE06 and r²SCAN with spin–orbit coupling, all from that structure and any moments, with no further search. Spin–orbit coupling is left out unless it's named. The interpolated bands were cut into sheets at a row of energies, for a thermal mean at 295 K, and Chambers's formula was summed over the electrons' semiclassical orbits on them, without magnetic breakdown. Except in any section on phonons, the scattering isn't calculated. Every state is assumed to have either the same mean free path λ or the same relaxation time, whose size then cancels from the weak-field Hall coefficient. The Hall tensors for assumed scattering in r²SCAN, PBEsol, LAK, HSE06 and r²SCAN with spin–orbit coupling, at 295 K, and any bands' parts of them, come instead from further runs, in which our own code summed the weak-field limit of Chambers's formula over the sheets' triangles, with no orbits. Those sheets were cut at the usual accuracy. In r²SCAN, PBEsol and LAK that sum took a denser row of energies, since its terms change sharply with energy.", "definitions": "The Hall tensor R is that of E = (R B) × J, and is negative for electrons. Its mean is a third of its trace. The Hall density is 1/|eR|, from that mean, and counts the carriers only for a single round pocket. ρλ is the resistivity times an equal path, and its mean is that of the mean conductivity. The Hall mobility is the size of the mean R over the mean resistivity, so in an anisotropic metal it mixes directions. It's left out where the anisotropy is extreme, or puts it above the mobility for every choice of axes. The ballistic conductance is per area of the named plane. x lies along a, y in the plane of a and b, and z at right angles to both.", "tests": "Our tests, as shares of a Hall tensor's largest component (or of 0.5e-10 m³/C, if that is more), for assumed scattering: in the main method, finer meshes and sheets moved about 4,000 metals' tensors at 0 K by a median 0.3%, about one in 100 by over 10%, and the worst by 56%. Our own sum over the triangles stands in for the orbits where the usual sheets failed, where ρλ differs over tenfold between directions, or where the tensors at 0 and 295 K lie very far apart. In PBEsol, VASP with BoltzTraP2 repeated 131 cells of up to 8 atoms within a median 2.5% for equal paths and 5% for equal times, though a tenth were over about 20% off, and the worst 73%. The finer settings moved the mean transverse magnetoresistance at 100 T nm by a median 0.3% of itself and up to 20%, where it's over 0.001%. HSE06's k-mesh is twice as coarse as the others', and neither it nor the phonons' meshes were tested.", "lab_check": "Our Hall coefficients missed their lab check, which was fixed beforehand for equal paths. In 15 nonmagnetic compounds at room temperature, two of them silicides and none an aluminide, the main method's differed from the measured ones by a median 59%, with one sign wrong, and 5 of 14 elements' signs were wrong too. For equal times the compounds' differed by 57%, with no sign wrong. With the phonons' own scattering they differed by 39%, with no sign wrong, in the 14 that gave a value. Most of the measurements are of films or were read off figures, and three doubtful ones were left out. Other studies of three of our worst misses, which we looked for only afterwards, differ from those used by up to tenfold and lie nearer to ours, so these figures may overstate our errors up to twofold.", "series": ["Crystals in R-3 with 6 Mo, 2+6 S and 1 X in the primitive cell: Hall coefficients"], "doubts": ["Some of these results are doubtful; see the notes after them."], "with_the_phonons'_scattering": "Its phonons weren't calculated, so its stability is unchecked too.", "Hall_coefficient_at_295_K_for_assumed_scattering_1e-10_m3_C": {"r²SCAN": {"equal_mean_free_paths": {"field along a": 1.37, "field along c": 0.314, "mean": 1.02}, "equal_relaxation_times": {"field along a": 1.8, "field along c": 0.676, "mean": 1.43}}, "PBEsol": {"equal_mean_free_paths": {"field along a": 1.4, "field along c": 0.167, "mean": 0.987}, "equal_relaxation_times": {"field along a": 1.49, "field along c": -0.374, "mean": 0.867}}, "LAK": {"equal_mean_free_paths": {"field along a": 1.2, "field along c": 0.869, "mean": 1.09}, "equal_relaxation_times": {"field along a": 2.0, "field along c": 2.04, "mean": 2.01}}, "HSE06": {"equal_mean_free_paths": {"field along a": 0.661, "field along c": 1.2, "mean": 0.839}, "equal_relaxation_times": {"field along a": 3.3, "field along c": 4.1, "mean": 3.56}}, "r²SCAN with spin–orbit coupling": {"equal_mean_free_paths": {"field along a": 0.623, "field along c": 0.709, "mean": 0.652}, "equal_relaxation_times": {"field along a": 1.12, "field along c": 0.531, "mean": 0.924}}}, "its_mean_for_equal_paths": {"sign": "All 5 methods with a value have it positive, though they share that assumption.", "range_across_methods_1e-10_m3_C": 0.438, "as_percent_of_their_mean_size": 48.0}, "from_that_mean": {"r²SCAN": {"sign": "as of holes", "Hall_density_1e22_per_cm3": 6.14, "Hall_density_per_atom": 1.12, "Hall_mobility_for_each_nm_of_path_cm2_V_s": 0.308}, "PBEsol": {"sign": "as of holes", "Hall_density_1e22_per_cm3": 6.32, "Hall_density_per_atom": 1.15, "Hall_mobility_for_each_nm_of_path_cm2_V_s": 0.3}, "LAK": {"sign": "as of holes", "Hall_density_1e22_per_cm3": 5.72, "Hall_density_per_atom": 1.05, "Hall_mobility_for_each_nm_of_path_cm2_V_s": 0.329}, "HSE06": {"sign": "as of holes", "Hall_density_1e22_per_cm3": 7.44, "Hall_density_per_atom": 1.36, "Hall_mobility_for_each_nm_of_path_cm2_V_s": 0.239}, "r²SCAN with spin–orbit coupling": {"sign": "as of holes", "Hall_density_1e22_per_cm3": 9.58, "Hall_density_per_atom": 1.75, "Hall_mobility_for_each_nm_of_path_cm2_V_s": 0.186}}, "by_band_in_r²SCAN_for_equal_paths": {"about": "The bands near the Fermi level, upwards in energy, but for those with next to no part. Two that a screw axis sticks together on a face of the zone count as one.", "bands": [{"percent_of_the_conductivity": 0.3, "part_of_the_mean_Hall_coefficient_1e-10_m3_C": 0.184}, {"percent_of_the_conductivity": 14.2, "part_of_the_mean_Hall_coefficient_1e-10_m3_C": 7.13}, {"percent_of_the_conductivity": 64.7, "part_of_the_mean_Hall_coefficient_1e-10_m3_C": -2.33}, {"percent_of_the_conductivity": 20.7, "part_of_the_mean_Hall_coefficient_1e-10_m3_C": -3.97}]}, "magnetoresistance": {"about": "The rise of the resistivity in a field, in % and to no finer than 0.001, for equal paths. It depends only on the field times the path. A mean is over fields and currents along x, y and z. These values have no lab check.", "transverse_mean": {"r²SCAN": {"100 T nm": 2.4, "1000 T nm": 52.0}, "PBEsol": {"100 T nm": 2.4, "1000 T nm": 52.0}, "LAK": {"100 T nm": 2.4, "1000 T nm": 52.0}, "HSE06": {"100 T nm": 2.4, "1000 T nm": 48.0}, "r²SCAN with spin–orbit coupling": {"100 T nm": 1.9, "1000 T nm": 48.0}}, "longitudinal_mean": {"r²SCAN": {"100 T nm": 1.6, "1000 T nm": 31.0}, "PBEsol": {"100 T nm": 1.6, "1000 T nm": 32.0}, "LAK": {"100 T nm": 1.6, "1000 T nm": 30.0}, "HSE06": {"100 T nm": 1.6, "1000 T nm": 31.0}, "r²SCAN with spin–orbit coupling": {"100 T nm": 1.1, "1000 T nm": 27.0}}, "in_r²SCAN_at_100_T_nm": {"field along x": {"current along x": 1.8, "current along y": 2.9, "current along z": 2.0}, "field along y": {"current along x": 2.9, "current along y": 1.8, "current along z": 2.0}, "field along z": {"current along x": 2.3, "current along y": 2.3, "current along z": 1.3}}}, "Fermi_surface": {"r²SCAN": {"rho_lambda_1e-16_ohm_m2": {"along a": 37.1, "along c": 27.2, "mean": 33.1}, "mean_speed_1e5_m_s": 2.23, "ballistic_conductance_1e15_S_m2": {"(0001)": 0.255, "(10-10)": 0.213, "(11-20)": 0.212, "(10-11)": 0.223}}, "PBEsol": {"rho_lambda_1e-16_ohm_m2": {"along a": 36.8, "along c": 27.2, "mean": 32.9}, "mean_speed_1e5_m_s": 2.17, "ballistic_conductance_1e15_S_m2": {"(0001)": 0.255, "(10-10)": 0.214, "(11-20)": 0.212, "(10-11)": 0.224}}, "LAK": {"rho_lambda_1e-16_ohm_m2": {"along a": 37.1, "along c": 27.3, "mean": 33.1}, "mean_speed_1e5_m_s": 2.2, "ballistic_conductance_1e15_S_m2": {"(0001)": 0.254, "(10-10)": 0.212, "(11-20)": 0.212, "(10-11)": 0.223}}, "HSE06": {"rho_lambda_1e-16_ohm_m2": {"along a": 36.3, "along c": 33.1, "mean": 35.2}, "mean_speed_1e5_m_s": 2.62, "ballistic_conductance_1e15_S_m2": {"(0001)": 0.226, "(10-10)": 0.209, "(11-20)": 0.212, "(10-11)": 0.208}}, "r²SCAN with spin–orbit coupling": {"rho_lambda_1e-16_ohm_m2": {"along a": 39.4, "along c": 28.8, "mean": 35.1}, "mean_speed_1e5_m_s": 2.14, "ballistic_conductance_1e15_S_m2": {"(0001)": 0.24, "(10-10)": 0.2, "(11-20)": 0.199, "(10-11)": 0.21}}}, "at_0_K": {"Hall_coefficient_1e-10_m3_C": {"r²SCAN": {"equal_mean_free_paths": {"field along a": 3.5, "field along c": 6.48, "mean": 4.49}, "equal_relaxation_times": {"field along a": 3.95, "field along c": 2.0, "mean": 3.3}}}, "largest_change_of_a_component_with_finer_meshes_and_sheets_in_r²SCAN": {"equal_mean_free_paths": {"1e-10_m3_C": 0.023, "percent_of_the_largest_component": 0.4}, "equal_relaxation_times": {"1e-10_m3_C": 0.004, "percent_of_the_largest_component": 0.1}}}, "copper_calculated_likewise": {"Hall_coefficient_at_295_K_1e-10_m3_C": {"with_the_phonons'_scattering": {"r²SCAN": -0.399, "PBEsol": -0.389, "RPBE": -0.477}, "equal_mean_free_paths": {"r²SCAN": -0.357, "PBEsol": -0.358, "LAK": -0.35, "HSE06": -0.375}, "equal_relaxation_times": {"r²SCAN": -0.452, "PBEsol": -0.453, "LAK": -0.444, "HSE06": -0.472}}, "transverse_magnetoresistance_at_100_T_nm_percent": {"r²SCAN": 0.027, "PBEsol": 0.027, "LAK": 0.027, "HSE06": 0.028}}, "structure_in_r²SCAN": {"conventional_cell": {"lengths_A": [9.3443, 9.3443, 10.8676], "angles_deg": [90.0, 90.0, 120.0]}, "primitive_vectors_A": [[4.6721, 2.6975, 3.6225], [-4.6721, 2.6975, 3.6225], [0.0, -5.3949, 3.6225]], "fractional_sites": [["Li", 0.0, 0.0, 0.0], ["Mo", 0.4069, 0.5512, 0.2211], ["Mo", 0.2211, 0.4069, 0.5512], ["Mo", 0.5512, 0.2211, 0.4069], ["Mo", 0.5931, 0.4488, 0.7789], ["Mo", 0.7789, 0.5931, 0.4488], ["Mo", 0.4488, 0.7789, 0.5931], ["S", 0.2214, 0.2214, 0.2214], ["S", 0.7786, 0.7786, 0.7786], ["S", 0.2682, 0.6126, 0.8695], ["S", 0.8695, 0.2682, 0.6126], ["S", 0.6126, 0.8695, 0.2682], ["S", 0.7318, 0.3874, 0.1305], ["S", 0.1305, 0.7318, 0.3874], ["S", 0.3874, 0.1305, 0.7318]]}, "notes_on_the_results": {"doubts": ["In HSE06 the program warned of a possible lower state, with a gap or unpaired spins, though true metals can get that warning too. None was searched for.", "In r²SCAN its bands' parts of the mean Hall coefficient for equal paths nearly cancel, so unequal scattering could change even its sign.", "In HSE06 and r²SCAN with spin–orbit coupling the Hall tensor's terms change sharply with energy, which our row of energies may not resolve, so at 295 K it may be 10% off or more."]}, "run_times": ["r²SCAN relaxation of the crystal, with a search for lower electronic states, in our DFT code (15 atoms): 269 s on 32 vCPUs (Intel Xeon).", "r²SCAN Fermi sheets at 295 K, with their orbits in a magnetic field, in our DFT code (15 atoms): 210 s on 16 vCPUs (AMD EPYC).", "r²SCAN Fermi sheets at 0 K, with their orbits in a magnetic field, in our DFT code, 2 runs (15 atoms): 33 to 113 s each on 16 vCPUs (Intel Xeon).", "PBEsol Fermi sheets at 295 K, with their orbits in a magnetic field, in our DFT code (15 atoms): 160 s on 16 vCPUs (AMD EPYC).", "LAK Fermi sheets at 295 K, with their orbits in a magnetic field, in our DFT code (15 atoms): 186 s on 16 vCPUs (Intel Xeon).", "HSE06 Fermi sheets at 295 K, with their orbits in a magnetic field, in our DFT code (15 atoms): 179 s on 16 vCPUs (AMD EPYC).", "r²SCAN with spin–orbit coupling Fermi sheets at 295 K, with their orbits in a magnetic field, in our DFT code (15 atoms): 338 s on 16 vCPUs (AMD EPYC).", "r²SCAN Fermi sheets at 295 K, for the sum over their triangles, in our DFT code, 2 runs (15 atoms): 113 to 725 s each on 16 vCPUs (AMD EPYC, Intel Xeon).", "PBEsol Fermi sheets at 295 K, for the sum over their triangles, in our DFT code, 2 runs (15 atoms): 140 to 451 s each on 16 vCPUs (Intel Xeon).", "LAK Fermi sheets at 295 K, for the sum over their triangles, in our DFT code, 2 runs (15 atoms): 162 to 310 s each on 16 vCPUs (AMD EPYC).", "HSE06 Fermi sheets at 295 K, for the sum over their triangles, in our DFT code (15 atoms): 247 s on 16 vCPUs (AMD EPYC).", "r²SCAN with spin–orbit coupling Fermi sheets at 295 K, for the sum over their triangles, in our DFT code (15 atoms): 721 s on 16 vCPUs (Intel Xeon)."]}